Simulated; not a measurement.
{"formula": "NdFe3(BO3)4", "space_group": "R32", "property": "altermagnetism and spin splitting", "method": {"name": "r²SCAN+U (U = 2.5 eV on Fe)", "program": "our DFT code", "known_error": "Its classing of a given order agreed with a second analysis for all 137 antiferromagnets in our tests, so it is as sure as the calculated order and structure."}, "notes": ["The class leaves out the moments of the 4f electrons that are held in the core, and so holds only while those have no order of their own.", "The remaining notes are on the crystal's structure and ground state.", "Nd is calculated as trivalent, with its 4f electrons held in the core, so their moment and levels are left out. Its PAW file is pslibrary's, regenerated with an added f projector that was set by agreement with VASP.", "In our tests on oxides, the gap in r²SCAN with a U missed measured ones by 0.5 eV on average, and was about as often too wide as too narrow.", "r²SCAN+U can choose the wrong magnetic order, or give one to a crystal that really has none."], "structure": {"cell": {"a": 9.614, "c": 7.643}, "sites": [["Nd", "3a", 0, 0, 0], ["Fe", "9d", 0.5497, 0, 0], ["B", "3b", 0, 0, 0.5], ["B", "9e", 0.4472, 0, 0.5], ["O", "9e", 0.5906, 0, 0.5], ["O", "9e", 0.8564, 0, 0.5], ["O", "18f", 0.0249, 0.214, 0.1854]], "relaxed_in": "r²SCAN+U (U = 2.5 eV on Fe)", "starting_structure": "a measured one from the Crystallography Open Database"}, "values": {"is_altermagnet_without_4f_moments": false, "largest_spin_moment_within_a_sphere_without_4f_moments_μB": 4.03}, "ground_state": {"method": "r²SCAN+U", "program": "our DFT code", "energy_above_hull_meV_per_atom": 15, "magnetic_order_without_4f_moments": "antiferromagnetic"}, "notes_on_the_results": {"notes": ["In the calculated order, spins are opposed in all of the Fe–Fe pairs at 3.21 Å and in all at 4.41 Å. The real crystal's pattern can be another.", "It isn't an altermagnet, since a translation takes one spin's atoms to the other's, which makes the two spins' bands the same at every k-point. None of the orders that were searched is one."]}}